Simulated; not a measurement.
{"material": "AuGa₂ on diamond(110)", "family": "contacts to diamond", "design": {"semiconductor": "diamond", "face": "(110)", "contact": "AuGa2", "termination": null}, "name": "AuGa₂ on diamond(110)", "semiconductor": "diamond", "semiconductor_face": "(110)", "contact": "AuGa2", "contact_structure": "fluorite type", "contact_space_group": "Fm-3m", "spin": "none, so any magnetic order is left out", "terminating_element": null, "segregated_element": null, "method": "Periodic cells of alternating semiconductor and contact, each with two interfaces and its own orientation of the contact, which takes the strain. The learned potential PET-MAD chose each cell's endings and arrangement. Our DFT code then relaxed all but the semiconductor's middle in r²SCAN (PAW, 480 eV). A barrier joins r²SCAN's Fermi level to the bulk's HSE06 band edges through the electrostatic potential in that middle, with spin–orbit coupling in the valence edge. It and the interface energy are means of the cell's two interfaces. The interface energy is against the bulk semiconductor and the strained contact, whose strain energy is the learned potential's, at the chemical potentials given, which are in the middle of any range that is left free, and against the pure element for any added atoms. That with no reservoir has each cell at the potentials that favour it least, of those that the two crystals allow. A relaxation has settled once its forces are under 0.12 eV/Å and the next step promises under 0.03 eV, or once they are under 0.35 eV/Å and two steps have gained under 0.03 eV.", "check_against_measurements": {"summary": "This method failed its comparison with measurements on such contacts. Against published hole barriers of 38 contacts on bare or terminated diamond, it was 0.62 eV off (root mean square), and 0.31 eV too high on average. The difference between two contacts or terminations was 0.66 eV off, which ties with the 0.67 eV of predicting none. Compounds and interface energies are unchecked. That comparison came before terminated faces were made to keep their order, and a rerun of most of those cases was no better. The calculated gap is 5.30 eV, against a measured 5.47 (as quoted by Baumann and Nemanich, Journal of Applied Physics 83, 2072, 1998). So these values are this method's, and aren't known to be a real contact's.", "properties": {}}, "notes": ["with one cell, the barrier is that of the arrangement found, and another search could give a different one", "every interface is clean and at 0 K; the search lets the outer 3 to 4 Å of each crystal mix, which for a reactive metal can take up most or all of the contact, as that may be only 11 Å thick", "the search is short and can miss the lowest arrangement, and the barriers have no image lowering or band bending", "the k-mesh is shifted to leave out the zone's centre, so states at a band's very edge aren't sampled; a negative barrier means that the Fermi level lies in the band, and its size is rough", "VASP supplied the band edges' small steps from the k-mesh to the true extrema, and the spin–orbit shift"], "electron_barrier_eV": 4.17, "hole_barrier_eV": 1.13, "hse06_band_gap_eV": 5.3, "interface_energy_J_per_m2": 3.81, "interface_energy_with_no_reservoir_J_per_m2": 3.81, "values_are": "means over the cells", "cells_without_a_result": 0, "barrier_standard_error_eV": 0.14, "barrier_standard_error_is": "from the 0.14 eV by which such a contact's cells usually scatter", "chemical_potentials_against_the_elements_eV": {"C": 0.0, "Au": -0.34, "Ga": -0.17}, "cells": [{"contact_face": "(110)", "contact_strains_percent": [1.1, 1.1], "area_angstrom2": 26.9, "formula": "C72Au7Ga14", "electron_barrier_eV": 4.17, "hole_barrier_eV": 1.13, "interface_energy_J_per_m2": 3.81, "k_mesh": [6, 4, 1], "largest_force_eV_per_angstrom": 0.205, "relaxation_settled": true, "thickest_mixed_layer_angstrom": 0.0, "contact_atoms": 21, "contact_atoms_over_3.6_angstrom_from_the_semiconductors": 15, "structure_from_the_learned_potential": {"lattice_angstrom": [[2.518, 3.561, 0.0], [-5.035, 3.561, 0.0], [1.219, 1.781, 29.862]], "species": ["Ga", "Ga", "Au", "Au", "Ga", "Ga", "C", "C", "C", "C", "C", "C", "C", "C", "C", "C", "C", "C", "C", "C", "C", "C", "C", "C", "C", "C", "C", "C", "C", "C", "C", "C", "C", "C", "C", "C", "C", "C", "C", "C", "C", "C", "C", "C", "C", "C", "C", "C", "C", "C", "C", "C", "C", "C", "C", "C", "C", "C", "C", "C", "C", "C", "C", "C", "C", "C", "C", "C", "C", "C", "C", "C", "C", "C", "C", "C", "C", "C", "Ga", "Ga", "Au", "Au", "Ga", "Ga", "Au", "Ga", "Ga", "Au", "Ga", "Ga", "Au", "Ga", "Ga"], "cartesian_positions_angstrom": [[-1.919, 3.044, -10.726], [0.667, 1.415, -10.729], [0.635, 4.011, -10.643], [-3.147, 4.01, -8.738], [1.924, 3.996, -8.364], [-0.665, 4.02, -8.366], [-1.252, 1.81, -6.918], [-2.541, 6.195, -6.918], [-1.249, 5.385, -6.924], [1.256, 1.802, -6.898], [-0.008, 2.65, -6.918], [-2.524, 2.646, -6.909], [-3.788, 4.434, -5.676], [-2.526, 3.568, -5.68], [-1.268, 4.447, -5.673], [-1.271, 0.893, -5.66], [-0.005, 3.572, -5.663], [-0.012, 0.006, -5.661], [0.003, 2.673, -4.408], [-2.516, 2.674, -4.401], [-2.519, 6.229, -4.403], [1.256, 1.779, -4.405], [-1.258, 5.34, -4.41], [-1.254, 1.787, -4.398], [-2.518, 3.561, -3.147], [-1.259, 4.451, -3.147], [-2.518, 7.121, -3.147], [-3.777, 4.451, -3.147], [0.0, 3.561, -3.147], [-1.259, 0.89, -3.147], [-1.259, 5.341, -1.888], [-2.518, 2.67, -1.888], [-3.777, 5.341, -1.888], [-2.518, 6.231, -1.888], [-1.259, 1.78, -1.888], [0.0, 2.67, -1.888], [-2.518, 3.561, -0.629], [-1.259, 4.451, -0.629], [-2.518, 7.121, -0.629], [-3.777, 4.451, -0.629], [0.0, 3.561, -0.629], [1.259, 4.451, -0.629], [-1.259, 5.341, 0.629], [-2.518, 2.67, 0.629], [-3.777, 5.341, 0.629], [-2.518, 6.231, 0.629], [-1.259, 1.78, 0.629], [0.0, 2.67, 0.629], [-2.518, 3.561, 1.888], [-1.259, 4.451, 1.888], [-2.518, 7.121, 1.888], [-3.777, 4.451, 1.888], [0.0, 3.561, 1.888], [1.259, 4.451, 1.888], [-1.259, 5.341, 3.147], [-2.518, 2.67, 3.147], [-3.777, 5.341, 3.147], [-2.518, 6.231, 3.147], [-1.259, 1.78, 3.147], [0.0, 2.67, 3.147], [0.004, 3.561, 4.408], [-2.514, 3.566, 4.404], [1.262, 4.451, 4.403], [-1.253, 4.452, 4.406], [0.005, 0.002, 4.404], [-3.773, 4.454, 4.406], [0.009, 2.668, 5.666], [-1.246, 1.79, 5.667], [-2.511, 2.672, 5.669], [1.263, 1.785, 5.67], [-1.247, 5.355, 5.681], [-2.511, 6.22, 5.68], [-1.252, 4.432, 6.908], [0.014, 0.025, 6.911], [0.015, 3.592, 6.916], [1.262, 4.426, 6.918], [-3.784, 4.414, 6.923], [-2.492, 3.606, 6.922], [0.638, 2.207, 8.362], [-1.948, 2.232, 8.364], [-1.909, 5.788, 8.746], [-0.658, 2.219, 10.649], [1.894, 3.186, 10.732], [-0.695, 4.812, 10.736], [-1.919, 5.782, 12.846], [-1.946, 3.105, 12.799], [0.626, 1.337, 12.802], [-0.662, 2.224, 14.936], [1.82, 3.142, 14.934], [-0.627, 4.865, 14.936], [-1.922, 5.786, 17.022], [-1.95, 3.112, 17.07], [0.624, 1.34, 17.07]]}, "structure_relaxed_in_r2scan": {"lattice_angstrom": [[2.518, 3.561, 0.0], [-5.035, 3.561, 0.0], [1.249, 1.785, 29.692]], "species": ["Ga", "Ga", "Au", "Au", "Ga", "Ga", "C", "C", "C", "C", "C", "C", "C", "C", "C", "C", "C", "C", "C", "C", "C", "C", "C", "C", "C", "C", "C", "C", "C", "C", "C", "C", "C", "C", "C", "C", "C", "C", "C", "C", "C", "C", "C", "C", "C", "C", "C", "C", "C", "C", "C", "C", "C", "C", "C", "C", "C", "C", "C", "C", "C", "C", "C", "C", "C", "C", "C", "C", "C", "C", "C", "C", "C", "C", "C", "C", "C", "C", "Ga", "Ga", "Au", "Au", "Ga", "Ga", "Au", "Ga", "Ga", "Au", "Ga", "Ga", "Au", "Ga", "Ga"], "cartesian_positions_angstrom": [[-1.856, 3.057, -10.742], [0.604, 1.388, -10.744], [0.633, 4.003, -10.61], [-3.142, 4.005, -8.745], [1.93, 3.993, -8.367], [-0.662, 4.015, -8.367], [-1.246, 1.802, -6.912], [-2.533, 6.188, -6.925], [-1.229, 5.381, -6.926], [1.261, 1.809, -6.891], [0.003, 2.648, -6.91], [-2.506, 2.639, -6.892], [-3.776, 4.431, -5.683], [-2.509, 3.576, -5.682], [-1.25, 4.453, -5.671], [-1.254, 0.881, -5.661], [0.006, 3.569, -5.66], [0.001, -0.007, -5.668], [0.003, 2.671, -4.404], [-2.512, 2.667, -4.405], [-2.516, 6.222, -4.405], [1.255, 1.779, -4.408], [-1.255, 5.342, -4.408], [-1.254, 1.781, -4.405], [-2.518, 3.561, -3.147], [-1.259, 4.451, -3.147], [-2.518, 7.121, -3.147], [-3.777, 4.451, -3.147], [0.0, 3.561, -3.147], [-1.259, 0.89, -3.147], [-1.259, 5.341, -1.888], [-2.518, 2.67, -1.888], [-3.777, 5.341, -1.888], [-2.518, 6.231, -1.888], [-1.259, 1.78, -1.888], [0.0, 2.67, -1.888], [-2.518, 3.561, -0.629], [-1.259, 4.451, -0.629], [-2.518, 7.121, -0.629], [-3.777, 4.451, -0.629], [0.0, 3.561, -0.629], [1.259, 4.451, -0.629], [-1.259, 5.341, 0.629], [-2.518, 2.67, 0.629], [-3.777, 5.341, 0.629], [-2.518, 6.231, 0.629], [-1.259, 1.78, 0.629], [0.0, 2.67, 0.629], [-2.518, 3.561, 1.888], [-1.259, 4.451, 1.888], [-2.518, 7.121, 1.888], [-3.777, 4.451, 1.888], [0.0, 3.561, 1.888], [1.259, 4.451, 1.888], [-1.259, 5.341, 3.147], [-2.518, 2.67, 3.147], [-3.777, 5.341, 3.147], [-2.518, 6.231, 3.147], [-1.259, 1.78, 3.147], [0.0, 2.67, 3.147], [-0.005, 3.56, 4.406], [-2.518, 3.563, 4.408], [1.256, 4.448, 4.404], [-1.258, 4.452, 4.411], [-0.003, 0.001, 4.405], [-3.777, 4.448, 4.409], [-0.001, 2.666, 5.664], [-1.255, 1.788, 5.663], [-2.513, 2.675, 5.673], [1.254, 1.779, 5.672], [-1.254, 5.36, 5.687], [-2.52, 6.218, 5.685], [-1.254, 4.418, 6.892], [0.001, 0.03, 6.898], [0.008, 3.585, 6.915], [1.259, 4.426, 6.914], [-3.795, 4.41, 6.926], [-2.494, 3.6, 6.93], [0.666, 2.212, 8.368], [-1.927, 2.233, 8.368], [-1.889, 5.785, 8.748], [-0.631, 2.224, 10.611], [1.858, 3.169, 10.745], [-0.604, 4.84, 10.746], [-1.892, 5.786, 12.814], [-1.945, 3.122, 12.738], [0.679, 1.328, 12.739], [-0.635, 2.225, 14.846], [1.776, 3.163, 14.846], [-0.527, 4.847, 14.847], [-1.894, 5.786, 16.88], [-1.948, 3.123, 16.953], [0.677, 1.328, 16.954]]}}], "run_times": ["structure search with the learned potential PET-MAD (93 atoms): 798 s on 16 vCPUs (AMD EPYC).", "r²SCAN relaxation in our DFT code (93 atoms): 77 s on 16 vCPUs (AMD EPYC).", "r²SCAN single point in our DFT code (93 atoms): 67 s on 16 vCPUs (AMD EPYC)."]}